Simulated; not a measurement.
{"formula": "K3PrNd2S6", "space_group": "C2/m", "property": "effective masses", "method": {"name": "r²SCAN+rVV10 without spin–orbit coupling or phonons, as the bare bands' conductivity masses, averaged over each edge's carriers at 300 K", "program": "Our DFT code and BoltzTraP2 26.3.1", "known_error": "We have no test with 4f electrons in the core, and in our tests against HSE06 with spin–orbit coupling, r²SCAN's mean masses were 8% off for the electrons of 12 semiconductors and 13% off for the holes of nine, which were mostly too light."}, "notes": ["A carrier's mass is the harmonic mean over directions.", "The distance to the next band is the least at one k-point, among the states within 0.1 eV of the edge.", "Real 4f levels, which are left out, can lie within the gap, and then take the place of a band edge.", "Spin–orbit coupling splits a degenerate valence top, and can make the holes' density-of-states mass lighter.", "Coordinates of k are in the reciprocal axes of the conventional cell.", "The remaining notes are on the crystal's structure and ground state.", "Pr and Nd are calculated as trivalent, with their 4f electrons held in the core, so those moments and levels are left out. Their PAW files are pslibrary's, regenerated with an added f projector that was set by agreement with VASP.", "The gap in r²SCAN+rVV10 is usually too narrow, but the 4f levels that are left out, above all Pr's and Tb's, can really lie inside a wide gap, and make the real one narrower still."], "structure": {"cell": {"a": 7.244, "b": 12.547, "c": 7.678, "beta": 108.33}, "sites": [["K", "2a", 0, 0, 0], ["K", "4g", 0, 0.3335, 0], ["Pr", "2d", 0, 0.5, 0.5], ["Nd", "4h", 0, 0.1667, 0.5], ["S", "4i", 0.2352, 0, 0.7115], ["S", "8j", 0.2382, 0.3323, 0.7116]], "relaxed_in": "r²SCAN+rVV10", "starting_structure": "a calculated one from the Alexandria database"}, "values": {"electron_mass_mₑ": 0.56, "electron_masses_by_direction_mₑ": {"along b": 0.51, "along a": 0.51, "normal to the ab plane": 0.72}, "electron_density_of_states_mass_mₑ": 1.4, "effective_density_of_conduction_states_at_300_K_per_cm3": 4e+19, "conduction_bottom_at": "zone-boundary point k = (0, 1, 0)", "distance_to_the_next_conduction_band_eV": 0.44, "hole_mass_mₑ": 0.96, "hole_masses_by_direction_mₑ": {"along a": 0.71, "along b": 0.71, "normal to the ab plane": 3.3}, "hole_density_of_states_mass_mₑ": 1.7, "effective_density_of_valence_states_at_300_K_per_cm3": 5.6e+19, "valence_top_at": "Γ", "distance_to_the_next_valence_band_eV": 0.0}, "ground_state": {"method": "r²SCAN+rVV10", "program": "our DFT code", "energy_above_hull_meV_per_atom": 0, "magnetic_order_without_4f_moments": "none"}, "notes_on_the_results": {"notes": ["Two bands meet at the valence top, to within 5 meV."]}, "run_times": {"this_property": ["Our DFT code, r²SCAN+rVV10 single point with band energies, 6 runs (12 atoms, 30 k-points): from 10 s (bands at 55 k-points) to 28 s (bands at 320 k-points) on 16 vCPUs (Intel Xeon), summing to 2.1 min.", "BoltzTraP2, band interpolation and Boltzmann transport (12 atoms, 9 bands, 703 irreducible k-points): 27 s on 4 vCPUs (AMD EPYC).", "Together these used 36 vCPU-minutes."]}}